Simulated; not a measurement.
{"formula": "LaIr2Si4", "space_group": "Pnma", "property": "relaxed structure and formation energy", "method": {"name": "r²SCAN", "program": "dft", "known_error": "On alloys and other crystals with few anions or none in our tests, it missed measured formation enthalpies by 0.05 eV per atom and volumes by 1.5% on average. Its competing phases and elements may have used any of our builds. Put on one zero, their energies agreed within 0.13 meV per atom in nine of ten, but about one magnetic run in fifty ended in another state."}, "notes": ["A learned potential took the relaxation's first steps, and DFT finished it. No distortion of lower symmetry was looked for, except any that an order of spins or orbitals brings, so the crystal may be unstable against one.", "The values with spin–orbit coupling rest on a further run, with no atom moved. All the others leave it out.", "The hull is built from a list of measured and predicted phases of these elements, in the same method. Most of those were relaxed by a learned potential and then loosely by DFT, which in a few left the potential's cell as it was.", "In our tests the cohesive energies of 22 transition metals missed by 0.4 eV per atom on average, and a compound carries its elements' errors in proportion.", "The states at the Fermi level are averaged over about 0.1 eV.", "A label such as Ir1 counts that element's sites, in the structure's order.", "The formation energy is relative to double hcp La, fcc Ir and diamond Si.", "Our list of phases has no other structure of this formula, so none was compared."], "structure": {"cell": {"a": 16.976, "b": 4.205, "c": 6.492}, "sites": [["La", "4c", 0.1409, 0.25, 0.0116], ["Ir", "4c", 0.21, 0.25, 0.4929], ["Ir", "4c", 0.4674, 0.25, 0.2442], ["Si", "4c", 0.0649, 0.25, 0.5362], ["Si", "4c", 0.3034, 0.25, 0.7909], ["Si", "4c", 0.3205, 0.25, 0.1866], ["Si", "4c", 0.4707, 0.25, 0.6401]], "relaxed_in": "r²SCAN", "before_relaxation": {"source": "a calculated one from the Alexandria database", "space_group": "Pnma", "cell": {"a": 16.957, "b": 4.237, "c": 6.489}, "sites": [["La", "4c", 0.1407, 0.25, 0.0099], ["Ir", "4c", 0.2109, 0.25, 0.4926], ["Ir", "4c", 0.4669, 0.25, 0.2444], ["Si", "4c", 0.0653, 0.25, 0.5351], ["Si", "4c", 0.306, 0.25, 0.7916], ["Si", "4c", 0.3187, 0.25, 0.1907], ["Si", "4c", 0.4694, 0.25, 0.6425]]}}, "values": {"formation_energy_eV_per_atom": -0.768, "energy_above_hull_meV_per_atom": 105, "cohesive_energy_eV_per_atom": 6.03, "band_gap_eV": 0.0, "states_at_fermi_level_per_eV_per_atom": 0.2, "unenhanced_sommerfeld_coefficient_mJ_per_K2_per_mol_of_atoms": 0.48, "density_g_per_cm3": 9.11, "volume_Å3_per_atom": 16.55, "magnetic_order": "none", "formation_energy_with_spin_orbit_eV_per_atom": -0.762, "band_gap_with_spin_orbit_eV": 0.0, "states_at_fermi_level_with_spin_orbit_per_eV_per_atom": 0.2, "dimensions_of_bonding": 3, "is_polar": false, "nearest_neighbours_Å": {"Ir–Si": 2.46, "La–Si": 2.93}, "neighbours": {"La": "10 Si at 2.93 to 3.34 Å and 7 Ir (4 at 3.29, 2 at 3.34 and 1 at 3.57 Å) [1 more Si at 3.64 Å]", "Ir1": "7 Si at 2.48 to 2.73 Å and 4 La (2 at 3.29, 1 at 3.34 and 1 at 3.57 Å)", "Ir2": "7 Si at 2.46 to 2.57 Å and 3 La (2 at 3.29 and 1 at 3.34 Å)", "Si1": "4 Ir (1 at 2.46, 1 at 2.48 and 2 at 2.56 Å), 1 Si at 2.64 Å and 1 La at 3.34 Å [4 more Si at 3.03 to 3.08 Å]", "Si2": "3 Ir (2 at 2.49 and 1 at 2.50 Å), 1 Si at 2.59 Å and 3 La (2 at 2.93 and 1 at 3.11 Å) [3 more Si at 3.00 to 3.05 Å]", "Si3": "4 Ir (2 at 2.50, 1 at 2.52 and 1 at 2.73 Å), 1 Si at 2.59 Å and 3 La (2 at 3.05 and 1 at 3.25 Å) [4 more Si at 3.03 to 3.05 Å]", "Si4": "3 Ir (2 at 2.47 and 1 at 2.57 Å), 4 Si (1 at 2.64, 2 at 2.95 and 1 at 3.00 Å) and 3 La (2 at 2.95 and 1 at 3.05 Å)"}, "shortest_distances_of_other_pairs_Å": {"Ir–Ir": 3.96}, "lowest_mixture_of_other_formulas": [{"formula": "La2Ir3Si5", "space_group": "Ibam", "share_of_atoms": 0.357, "formation_energy_eV_per_atom": -1.018, "structure_is_by_analogy": true}, {"formula": "LaIrSi3", "space_group": "I4mm", "share_of_atoms": 0.357, "formation_energy_eV_per_atom": -0.893, "structure_is_from": "the Materials Project"}, {"formula": "Ir3Si5", "space_group": "P2_1/c", "share_of_atoms": 0.286, "formation_energy_eV_per_atom": -0.666, "structure_is_from": "the Materials Project"}], "energy_above_that_mixture_meV_per_atom": 105}, "notes_on_the_results": {"notes": ["No lower state came from starting with parallel spins."]}, "run_times": {"relaxation_and_ground_state": ["The learned potential PET-MAD, first guess at the structure, which DFT may not use (28 atoms): 9 s on 4 vCPUs (AMD EPYC).", "r²SCAN single point (28 atoms, 24 k-points, spin-polarised): 34 s on 4 vCPUs (Intel Xeon).", "r²SCAN single point, 4 runs (28 atoms): from 14 s (84 k-points, light settings) to 31 s (84 k-points, spin-polarised, light settings) on 16 vCPUs (Intel Xeon), summing to 97 s.", "r²SCAN relaxation (28 atoms, 100 k-points, 6 steps): 40 s on 16 vCPUs (Intel Xeon).", "r²SCAN single point with band energies (28 atoms, 100 k-points, bands at 126 k-points): 50 s on 16 vCPUs (Intel Xeon).", "r²SCAN single point with density of states (28 atoms, 64 k-points, 512-point k-mesh for the density of states): 41 s on 16 vCPUs (Intel Xeon).", "r²SCAN+SOC single point with density of states (28 atoms, 64 k-points, 512-point k-mesh for the density of states): 2.6 min on 16 vCPUs (Intel Xeon).", "Together these used 1.8 vCPU-hours."]}}